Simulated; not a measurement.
{"formula": "NbVCrMn", "space_group": "F-43m", "property": "orbital make-up of the electronic states", "method": {"name": "r²SCAN, with Löwdin's projections of the states", "program": "our DFT code", "known_error": "In our tests on 61 crystals, our DFT code and VASP agreed within 0.05 eV on a centre and 1 point on a share nine times in ten, but another choice of orbitals often changes a share by 10 to 60% of itself, and typically moves a centre by 0.1 eV, or by 0.3 for an early metal's d and 0.7 for a metal's p."}, "notes": ["Our DFT code projects the states on free atoms' orbitals, made orthogonal by Löwdin's method, and our own script averages over energy, so counts and shares are approximate.", "A shell's centre is the mean energy of the middle 80% of its filled states, over all its element's atoms, and its marks are the means around their 10% and 90% points. Its count includes its share of the bonds, so a formally empty shell has one too.", "Energies are from the Fermi level, and states are counted down to −12 eV, or −17 for Nb 4d, V 3d and Cr 3d. A shell may have gaps between its marks, so its centre is a mean and needn't be a level. Weight in a distant band can pull a mark far out, and the centre too.", "Densities of states are of both spins, and are converged to about 5%, except beside narrow peaks and in dips. Those at the Fermi level are averaged over about 0.1 eV, so beside a steep edge they take in its tail.", "The rest of the states lies in shells that aren't named, such as most elements' outer s, or in no orbital, as between the atoms. Most metals' empty p shells aren't projected on, so their neighbours' counts and shares take in part of that weight.", "The remaining notes are on the crystal's structure and ground state.", "r²SCAN puts the magnetic metals Cr, Fe and Co too low in energy beside many of their compounds, so one that has been made can seem unstable, most of all where that element is among its competing phases.", "r²SCAN can give a metal moments that are too large, or that the real one lacks, and can choose the wrong order."], "values": {"filled_shells": {"Nb 4d": {"electrons_per_atom": 4.4, "centre_eV": -2.41, "lower_mark_eV": -4.0, "upper_mark_eV": -0.7}, "V 3d": {"electrons_per_atom": 3.8, "centre_eV": -1.78, "lower_mark_eV": -3.4, "upper_mark_eV": -0.5}, "Cr 3d": {"electrons_per_atom": 5.2, "centre_eV": -1.71, "lower_mark_eV": -3.4, "upper_mark_eV": -0.6}, "Mn 3d": {"electrons_per_atom": 5.8, "centre_eV": -2.03, "lower_mark_eV": -3.4, "upper_mark_eV": -0.7}}, "states_at_the_fermi_level_per_eV_per_atom": 0.54, "mean_states_per_eV_per_atom_in_ranges_from_the_fermi_level": {"−1.5 to 0 eV": 1.37, "−0.3 to 0 eV": 0.75, "0 to 0.3 eV": 0.39, "0 to 1.5 eV": 0.77}, "shares_at_the_fermi_level_percent": {"Cr 3d": 24, "V 3d": 21, "Nb 4d": 21, "Mn 3d": 17, "the rest": 17}, "states_at_the_fermi_level_per_eV_per_atom_of_its_element": {"Nb 4d": 0.45, "V 3d": 0.45, "Cr 3d": 0.52, "Mn 3d": 0.36}}, "structure": {"cell": {"a": 6.03}, "sites": [["Nb", "4a", 0, 0, 0], ["V", "4b", 0.5, 0.5, 0.5], ["Cr", "4c", 0.25, 0.25, 0.25], ["Mn", "4d", 0.75, 0.75, 0.75]], "relaxed_in": "r²SCAN", "starting_structure": "a calculated one from the Alexandria database"}, "ground_state": {"method": "r²SCAN", "program": "our DFT code", "energy_above_hull_meV_per_atom": 127, "magnetic_order": "ferrimagnetic"}, "notes_on_the_results": {"notes": ["Within 1.5 eV of the Fermi level the density of states, per eV and atom and averaged over about 0.1 eV, is highest (2.02) at −1.35 eV. It stays above half of that from −2.68 to −0.48 eV, which reaches beyond those 1.5 eV. Within 1.5 eV of the Fermi level it is lowest (0.29) at +0.35 eV."]}, "run_times": {"this_property": ["Our DFT code, r²SCAN single point with density of states (4 atoms, 10×10×10 k-mesh, 19×19×19 k-mesh for the density of states, spin-polarised): 46 s on 4 vCPUs (AMD EPYC)."]}}